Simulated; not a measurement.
{"formula": "YMn2O5", "space_group": "Pbam", "property": "magnetic ground state among collinear orders", "method": {"name": "r²SCAN+U (U = 1.7 eV on Mn)", "program": "dft", "known_error": "On oxides and halides with a U in our tests, it told rightly whether a magnet has a net moment or is an antiferromagnet in 158 of 184, missed measured ordered moments by 0.3 μB on average, and gave an order to 10 of 11 that really have none. Its competing phases and elements may have used one too. Put on one zero, their energies agreed within 0.13 meV per atom in nine of ten, but about one magnetic run in fifty ended in another state."}, "notes": ["The moments are spins alone, and a site's is that within a sphere whose radius is about 0.4 of its atom's shortest bond.", "A label such as Mn1 counts that element's sites, in the structure's order.", "In our tests on oxides, the gap in r²SCAN with a U missed measured ones by 0.5 eV on average, and was about as often too wide as too narrow."], "caution": "Some of these results are doubtful; see the notes after them.", "structure": {"cell": {"a": 7.266, "b": 8.49, "c": 5.686}, "sites": [["Y", "4g", 0.1379, 0.3288, 0], ["Mn", "4e", 0, 0, 0.2548], ["Mn", "4h", 0.0873, 0.6507, 0.5], ["O", "4f", 0, 0.5, 0.2713], ["O", "4g", 0.1624, 0.056, 0], ["O", "4h", 0.1512, 0.0675, 0.5], ["O", "8i", 0.1053, 0.794, 0.2428]], "relaxed_in": "r²SCAN+U (U = 1.7 eV on Mn)", "starting_structure": "a calculated one from the Materials Project"}, "values": {"magnetic_order": "antiferromagnetic", "kind_of_order_is_decided_in_this_method": true, "net_moment_μB_per_formula_unit": 0.0, "site_moments_μB": {"Mn1": [2.62, -2.62], "Mn2": [3.27, -3.27], "O3": [0.04, -0.04]}, "list_of_orders": [{"order": "the ground state's order (spins opposed in none of the Mn1–Mn1 pairs at 2.80 Å, all of the Mn2–Mn2 pairs at 2.86 Å, none of the Mn1–Mn2 pairs at 3.34 Å, half at 3.55 Å and half of the Mn1–Mn1 pairs at 5.59 Å)", "energy_meV_per_magnetic_atom": -5.3}, {"order": "parallel spins", "energy_meV_per_magnetic_atom": 0}, {"order": "spins opposed in none of the Mn1–Mn1 pairs at 2.80 Å, all of the Mn2–Mn2 pairs at 2.86 Å, half of the Mn1–Mn2 pairs at 3.34 Å, half at 3.55 Å and all of the Mn1–Mn1 pairs at 5.59 Å", "energy_meV_per_magnetic_atom": 0.2}, {"order": "spins opposed in all of the Mn1–Mn1 pairs at 2.80 Å, all of the Mn2–Mn2 pairs at 2.86 Å, half of the Mn1–Mn2 pairs at 3.34 Å, half at 3.55 Å and none of the Mn1–Mn1 pairs at 5.59 Å", "energy_meV_per_magnetic_atom": 1.3}]}, "ground_state": {"method": "r²SCAN+U", "program": "dft", "energy_above_hull_meV_per_atom": 0}, "notes_on_the_results": {"notes": ["By their coarse meshes of k-points, the list's energies can be several meV off.", "Spins are parallel out to 2.79 Å, and opposed in all of the Mn2–Mn2 pairs at 2.86 Å and in none of the Mn1–Mn1 pairs at 2.90 Å.", "This is the lowest state found from 45 collinear starts. The list's distances and energies, per Mn, are from rougher runs with fewer k-points, on the structure relaxed from parallel spins. With the two compared states relaxed and with the full k-points, this state lies 6.5 meV per Mn below parallel spins. The list leaves out further states, from +0.4 up.", "The electrons with a U may settle in several states, and this is the lowest that a search found in this cell."]}}